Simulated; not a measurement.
{"formula": "HoSeF", "space_group": "Pnma", "property": "refractive index and optical absorption", "method": {"name": "r²SCAN by independent particles, moved to HSE06's gap, without excitons, local fields, phonons or spin–orbit coupling", "program": "our DFT code", "known_error": "We have no test with 4f electrons held in the core, and in our tests on 54 other crystals with direct gaps over 1.2 eV, it missed the refractive index measured below the gap by 3% on average."}, "notes": ["The 4f electrons of Ho are held in the core, so every transition from or to them is missing, and the real crystal can absorb light below these onsets.", "The onsets share the error of HSE06's gap. In our tests on six semiconductors with 4f electrons in the core, HSE06's gap was narrower than the measured one, mostly an edge of absorption, by 0.35 eV on average and by up to 0.6.", "The remaining notes are on the crystal's structure and ground state.", "Ho is calculated as trivalent, with its 4f electrons held in the core, so their moment and levels are left out. Its PAW file is pslibrary's, regenerated with an added f projector that was set by agreement with VASP.", "The gap in r²SCAN is usually too narrow, but the 4f levels that are left out, above all Pr's and Tb's, can really lie inside a wide gap, and make the real one narrower still."], "caution": "The crystal's structure or ground state is in some doubt; see the notes after the results.", "values": {"refractive_index_at_long_wavelengths": 2.24, "electronic_permittivity": 5.0, "refractive_index_at_589_nm": 2.36, "refractive_index_at_589_nm_by_polarisation": {"along a": 2.44, "along b": 2.28, "along c": 2.34}, "birefringence_at_long_wavelengths": 0.147, "birefringence_at_589_nm": 0.163, "abbe_number": 14, "onset_of_direct_absorption_at_1_per_μm_eV": 3.34, "onset_above_band_gap_eV": 0.45, "onset_of_direct_absorption_at_10_per_μm_eV": 3.88, "direct_absorption_at_589_nm_per_μm": 0, "efficiency_of_an_ideal_solar_cell_0.5_μm_thick_by_direct_absorption_percent": 2.1}, "structure": {"cell": {"a": 9.931, "b": 4.043, "c": 18.713}, "sites": [["Ho", "4c", 0.0752, 0.25, 0.0808], ["Ho", "4c", 0.0913, 0.25, 0.4163], ["Ho", "4c", 0.2581, 0.25, 0.7382], ["Se", "4c", 0.3344, 0.25, 0.0143], ["Se", "4c", 0.3351, 0.25, 0.3396], ["Se", "4c", 0.4965, 0.25, 0.8213], ["F", "4c", 0.1864, 0.25, 0.195], ["F", "4c", 0.3514, 0.25, 0.6287], ["F", "4c", 0.507, 0.25, 0.5338]], "relaxed_in": "r²SCAN", "starting_structure": "a calculated one from the Materials Project"}, "ground_state": {"method": "r²SCAN", "program": "our DFT code", "energy_above_hull_meV_per_atom": 20, "magnetic_order_without_4f_moments": "none"}, "notes_on_the_results": {"notes": ["Every transition is moved up by 0.46 eV, which makes the least direct gap 2.88 eV, as in HSE06. That is also its band gap.", "The transition across r²SCAN's least direct gap, at Γ, is forbidden or nearly so: its Kane energy 2|p|²/m is under 0.01 eV. The first transition at that point whose mean Kane energy is 1 eV or more lies 0.89 eV higher.", "Direct absorption that is under 1 per μm, but can still matter in a thick piece, begins at the least direct gap of 2.88 eV.", "Some polarisation reaches 1 per μm at 3.31 eV, and at 3.46 eV all of them do, a spread of 0.15 eV. By axis, it is first reached at 3.46 eV along a, 3.33 eV along b and 3.31 eV along c.", "Up to 10 eV, the mean ε₂, smoothed by 0.1 eV, has peaks of 6.6 at 4.4 eV, 5.7 at 5.4 eV and 6.2 at 8.0 eV.", "Sunlight (AM1.5G) offers 2.5 mA/cm² above the band gap of 2.88 eV, of which a film 500 nm thick on a mirror, with no reflection at its front, absorbs 0.9. With only the radiative loss of a perfect absorber with that gap, a film's efficiency would be 2.1%.", "The remaining notes are on the crystal's structure and ground state.", "The crystal lies 20 meV per atom above another structure of this formula, one from the Materials Project in space group Pnma too but with its atoms arranged differently."]}, "run_times": {"this_property": ["Our DFT code, HSE06 single point with band energies (36 atoms, 18 k-points, bands at 7 k-points): 15 min on 32 vCPUs (Intel Xeon).", "Our DFT code, r²SCAN single point with independent-particle optics (36 atoms, 20 k-points, 10-point k-mesh for the optics, 406 bands, k·p interpolation between the k-points): 7.2 min on 4 vCPUs (Intel Xeon).", "Our DFT code, r²SCAN single point with independent-particle optics (36 atoms, 20 k-points, 1 k-point for the optics, 118 empty bands): 3.0 min on 4 vCPUs (Intel Xeon).", "Together these used 8.9 vCPU-hours."]}}